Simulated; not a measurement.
{"formula": "K5V3Cl12", "space_group": "P-62m", "property": "Bader charges", "method": {"name": "r²SCAN+U+rVV10 (U = 1 eV on V), with Bader's analysis of the density", "program": "our DFT code", "known_error": "In our tests on over 100 crystals, our DFT code's and VASP's mean charges of an element differed by 0.01 e in the median, and by about 0.3 e at most, in perchlorates, where our DFT code's match a calculation with all the electrons."}, "notes": ["A Bader charge is not an oxidation state: in a salt it's usually smaller, and in an alloy it also counts how the atoms share the space.", "Our own script averages the atoms' charges, and gives any maximum of the density on a bond between two like atoms of a non-metal or metalloid to those atoms.", "Electrons between the atoms, as in an electride, count as an atom's unless the density has a maximum there.", "The remaining notes are on the crystal's structure and ground state.", "r²SCAN+U+rVV10 can choose the wrong magnetic order, or give one to a crystal that really has none."], "caution": "The crystal's structure or ground state is in some doubt; see the notes after the results.", "values": {"mean_charges_e": {"K": 0.85, "V": 1.59, "Cl": -0.75}, "mean_basin_volumes_Å3": {"K": 19.8, "V": 11.0, "Cl": 30.2}}, "structure": {"cell": {"a": 12.415, "c": 3.805}, "sites": [["K", "2c", "1/3", "2/3", 0], ["K", "3f", 0.2834, 0, 0], ["V", "3g", 0.6689, 0, 0.5], ["Cl", "3f", 0.5384, 0, 0], ["Cl", "3f", 0.803, 0, 0], ["Cl", "6k", 0.2145, 0.4411, 0.5]], "relaxed_in": "r²SCAN+U+rVV10 (U = 1 eV on V)", "starting_structure": "a calculated one from the Alexandria database"}, "ground_state": {"method": "r²SCAN+U+rVV10", "program": "our DFT code", "energy_above_hull_meV_per_atom": 15, "magnetic_order": "ferromagnetic", "kind_of_order_is_decided_in_this_method": false}, "notes_on_the_results": {"notes": ["The basins leave out 3% of the cell, where the density is under 0.001 electrons per bohr³.", "The remaining notes are on the crystal's structure and ground state.", "The magnetic order is undecided, since the lowest states are too close to rank with confidence.", "The crystal comes out as a metal with its U, which suits insulators: a U favours moments, and an order of charges or orbitals that would open a gap can be missed."]}, "run_times": {"this_property": ["Our DFT code, r²SCAN+U+rVV10 single point with Bader charges (20 atoms, 208 k-points, spin-polarised): 2.3 min on 16 vCPUs (Intel Xeon)."]}}